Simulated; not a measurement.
{"property": "binding energies and charge levels of a defect pair", "host": "β-Si₃N₄", "formula": "Si3N4", "space_group": "P6_3/m", "defect": "B on a site of Si next to an interstitial O", "symbol": "B_Si–O_i", "method": "The defects' values and the gaps are calculated by DFT, and not measured. The main ones are the hybrid HSE06's, with PBE0's and r²SCAN's beside them where those were obtained. The program is the DFT code, a plane-wave PAW code, at 420 eV, with one mean-value k-point in each supercell. In every functional the cell is held at r²SCAN's lattice, and the host's sites and the distances between them are r²SCAN's. At each charge r²SCAN relaxed many starts in the small cell (sites, bonds made or broken, spins and random moves), and the best of those in the main cell. HSE06 then relaxed the best few at the charges that might be stable, with further starts where a carrier might settle on one atom. PBE0, whose gap is wider, relaxed HSE06's lowest states again. Charged cells have Kumagai and Oba's correction (Phys. Rev. B 89, 195205), by our own code, with the static permittivity. Band edges are the perfect crystal's in the same functional, a hybrid's from a coarse mesh plus r²SCAN's change to a fine one, and they aren't shifted to the measured gap. As a check of the size, r²SCAN's lowest structures were relaxed again in the large cell. There is no spin–orbit coupling, dispersion term or vibrational energy. Each run's spin is collinear and fixed. Open shells with no net spin were tried only on dangling bonds in a covalent crystal, or where some moments had turned over by themselves. Holes on separate anions were mostly tried only with parallel spins, so their net spin is undecided.", "known_error": "Against 60 measured levels of pairs, most of them in Si and none a deep one in an oxide, this method's HSE06 missed by 0.09 eV on average and by at most 0.42, so close levels or spins may be in the wrong order, and 14 of the 60 came out metastable or at or beyond a band's edge. Against 18 measured binding energies HSE06 missed by 0.21 eV on average and by at most 0.74, nearly always binding too strongly. Other functionals' values weren't checked against measurements. Levels in wide-gap oxides and nitrides are probably less sure, since they move with the share of exact exchange. The large cell moved about 95% of r²SCAN's levels and bindings by 0.09 eV or less, though it tends to move a layered host's further. Searching 61 defects again, with three times the random moves, found a lower state in HSE06 for 5 of them, by 0.2 to 0.5 eV, and at 7 of 183 stable charges.", "definitions": "The two parts are nearest neighbours of their kinds of site, and an interstitial lies beside its partner or on an atom beside it. A binding energy is the separate parts' energy less the pair's, so it's positive where they attract. At a fixed charge the parts share it in the cheapest way that their counted states allow, which may leave a hole (h⁺) or an electron (e⁻) to the crystal. At a given Fermi level each has its own stable charge, and electrons come and go at that level. A neutral defect is the lowest of its neutral state and its charged ones with their carriers given to the crystal, at the band's edge or self-trapped. Each charge has the lowest sites, shape and spin that were found for it, so a level may join states on unlike sites. Levels are thermodynamic. Stable charges, structures and unlabelled values are HSE06's. A level at or just beyond an edge is of a localised state, and may lie inside the real gap, above all where HSE06's is too narrow. Another functional's values are for the same charges, from its own valence band, and may lie outside its own gap. They're left out where no such state was obtained in it, or its lowest isn't counted. A state isn't counted if a carrier has over 30% of its weight spread on the far half of the atoms, so shallow, hydrogen-like levels are missing, and such a donor or acceptor shows as charged across the gap. Nor is one in which the host breaks down at an extreme charge, by joining its anions with more holes than the parts bring or by further atoms leaving their sites, though most that have a milder charge's shape do count, as do most pairs with v_O at +2. Such states weren't searched in full. A state's energy is its cell's less the perfect cell's, with its electrons exchanged at the valence band's top and no reservoir for its atoms. Its nearest atoms are in Å from its middle. An atom's moment is the spin in its share of the cell, which can be a neighbour's dangling bond's. A small v is a vacancy.", "notes_with_values_in_HSE06_unless_they_name_another_method": ["Some of these results are doubtful; see the notes after them."], "band_gap_eV": {"HSE06": 5.78, "PBE0": 6.54, "r2SCAN": 4.99}, "binding_energies": {"at_fixed_charge": [{"reaction": "B_Si(0) + O_i(+1) → B_Si–O_i(+1)", "binding_eV": {"HSE06": 1.43, "PBE0": 1.42, "r2SCAN": 1.46, "r2SCAN_in_the_large_cell": 1.46}}, {"reaction": "B_Si(0) + O_i(0) → B_Si–O_i(0)", "binding_eV": {"HSE06": 1.13, "PBE0": 1.14, "r2SCAN": 0.9, "r2SCAN_in_the_large_cell": 0.91}}, {"reaction": "B_Si(-1) + O_i(0) → B_Si–O_i(-1)", "binding_eV": {"HSE06": 0.67, "PBE0": 0.67, "r2SCAN": 0.66, "r2SCAN_in_the_large_cell": 0.67}}, {"reaction": "B_Si(-1) + O_i(-2) → B_Si–O_i(-3)", "binding_eV": {"HSE06": -0.51, "PBE0": -0.5, "r2SCAN": -0.5, "r2SCAN_in_the_large_cell": -0.51}}], "by_fermi_level_in_HSE06": [{"fermi_level": "the valence band's top", "reaction": "B_Si(0) + O_i(+1) → B_Si–O_i(+1)", "doubt": "Undecided, since in HSE06 it would move by +0.3 eV with the rearranged states that aren't counted.", "binding_eV": {"HSE06": 1.43}}, {"fermi_level": "mid-gap", "reaction": "B_Si(-1) + O_i(-2) → B_Si–O_i(-1) + 2 e⁻", "binding_eV": {"HSE06": -0.16}}, {"fermi_level": "the conduction band's bottom", "reaction": "B_Si(-1) + O_i(-2) → B_Si–O_i(-3)", "binding_eV": {"HSE06": -0.51}}], "between_neutral_defects_in_HSE06": {"binding_eV": {"HSE06": 1.13}, "with_their_carriers_in_the_crystal": []}}, "stable_charges_in_HSE06": [1, 0, -1, -3], "charge_transition_levels": [{"transition": "(+1/0)", "above_valence_band_eV": {"HSE06": 0.38, "PBE0": 0.74, "r2SCAN": 0.01, "r2SCAN_in_the_large_cell": 0.01}, "below_conduction_band_in_HSE06_eV": 5.4}, {"transition": "(0/-1)", "above_valence_band_eV": {"HSE06": 1.27, "PBE0": 1.65, "r2SCAN": 0.58, "r2SCAN_in_the_large_cell": 0.57}, "below_conduction_band_in_HSE06_eV": 4.5}, {"transition": "(-1/-3)", "above_valence_band_eV": {"HSE06": 3.06, "PBE0": 3.44, "r2SCAN": 2.36, "r2SCAN_in_the_large_cell": 2.35}, "below_conduction_band_in_HSE06_eV": 2.71}], "levels_of_metastable_charges_between": [{"transition": "(-1/-2)", "above_valence_band_eV": {"HSE06": 3.87, "r2SCAN": 3.02}, "below_conduction_band_in_HSE06_eV": 1.91}, {"transition": "(-2/-3)", "above_valence_band_eV": {"HSE06": 2.26, "r2SCAN": 1.7}, "below_conduction_band_in_HSE06_eV": 3.52}], "parts_alone": {"B_Si": {"stable_charges_in_HSE06": [0, -1], "charge_transition_levels": [{"transition": "(0/-1)", "above_valence_band_eV": {"HSE06": 0.81, "PBE0": 1.18, "r2SCAN": 0.34, "r2SCAN_in_the_large_cell": 0.33}, "below_conduction_band_in_HSE06_eV": 4.97}]}, "O_i": {"stable_charges_in_HSE06": [1, 0, -2], "charge_transition_levels": [{"transition": "(+1/0)", "above_valence_band_eV": {"HSE06": 0.08, "PBE0": 0.46, "r2SCAN": -0.55, "r2SCAN_in_the_large_cell": -0.53}, "below_conduction_band_in_HSE06_eV": 5.7}, {"transition": "(0/-2)", "above_valence_band_eV": {"HSE06": 2.48, "PBE0": 2.86, "r2SCAN": 1.78, "r2SCAN_in_the_large_cell": 1.76}, "below_conduction_band_in_HSE06_eV": 3.3}], "levels_of_metastable_charges_between": [{"transition": "(0/-1)", "above_valence_band_eV": {"HSE06": 2.54, "PBE0": 2.92, "r2SCAN": 1.73, "r2SCAN_in_the_large_cell": 1.73}, "below_conduction_band_in_HSE06_eV": 3.24}, {"transition": "(-1/-2)", "above_valence_band_eV": {"HSE06": 2.41, "PBE0": 2.8, "r2SCAN": 1.82, "r2SCAN_in_the_large_cell": 1.79}, "below_conduction_band_in_HSE06_eV": 3.36}]}}, "states": [{"method": "HSE06", "charge": 1, "stable_for_fermi_levels_eV": [0.0, 0.38], "net_spin_μB": 0, "structure": "One O lies 0.94 Å from a 4-fold site of Si, with 1 N at 1.22 Å and 1 B at 1.55 Å. One B lies 0.61 Å from a 4-fold site of Si, with 3 N at 1.48 to 1.57 Å and 1 O at 1.55 Å. Those two atoms are 1.55 Å apart.", "energy_eV": {"HSE06": -80.939}, "of_which_Kumagai_Oba_correction_eV": 0.213, "nearest_atoms": ["O 0.75 -0.19 0.00", "B -0.75 0.19 0.00", "N 1.49 -1.16 0.00", "N -1.64 -0.99 0.00", "N -0.52 0.92 1.37", "N -0.52 0.92 -1.37", "Si 3.15 -0.31 0.00"], "next_state_found": {"method": "HSE06", "higher_by_eV": {"HSE06": 0.02}, "net_spin_μB": 0, "structure": "One O lies 0.93 Å from a 3-fold site of N, with 1 N at 1.22 Å. One B lies 0.77 Å from a 4-fold site of Si, with 3 N at 1.47 to 1.52 Å. Those two atoms are 2.16 Å apart."}}, {"method": "HSE06", "charge": 0, "stable_for_fermi_levels_eV": [0.38, 1.27], "net_spin_μB": 1, "structure": "One O lies 0.94 Å from a 3-fold site of N, with 1 N at 1.28 Å and 1 B at 1.50 Å. One B lies 0.51 Å from a 4-fold site of Si, with 1 O at 1.50 Å and 3 N at 1.52 to 1.58 Å. Those two atoms are 1.50 Å apart. Its largest moments, in μB, are 0.48 on N and 0.34 on O.", "energy_eV": {"HSE06": -80.562}, "of_which_Kumagai_Oba_correction_eV": 0, "nearest_atoms": ["O 0.70 -0.24 0.13", "B -0.70 0.24 -0.13", "N 1.45 -1.21 -0.25", "N -1.68 -0.92 -0.17", "N -0.50 0.97 -1.51", "N -0.68 1.03 1.24", "Si 3.00 -0.30 -0.20"], "next_state_found": {"method": "HSE06", "higher_by_eV": {"HSE06": 0.04}, "net_spin_μB": 1, "structure": "One O lies 0.93 Å from a 3-fold site of N, with 1 N at 1.28 Å and 1 B at 1.52 Å. One B lies 0.50 Å from a 4-fold site of Si, with 1 O at 1.52 Å and 3 N at 1.55 to 1.56 Å. Those two atoms are 1.52 Å apart. Its largest moments, in μB, are 0.55 on N and 0.32 on O."}}, {"method": "HSE06", "charge": -1, "stable_for_fermi_levels_eV": [1.27, 3.06], "net_spin_μB": 0, "structure": "One B lies on a 4-fold site of Si, with 4 N at 1.57 to 1.64 Å. One O lies between the sites, with 1 N at 1.49 Å and 1 Si at 1.76 Å. Those two atoms are 2.54 Å apart.", "energy_eV": {"HSE06": -79.292}, "of_which_Kumagai_Oba_correction_eV": 0.214, "nearest_atoms": ["B 0.73 -0.68 0.79", "O -0.73 0.68 -0.79", "N 0.67 0.20 -0.59", "N 2.02 -1.56 0.73", "N -0.57 -1.60 0.74", "N 0.69 0.30 2.08", "Si 0.37 2.05 -0.72", "Si 0.74 -0.64 -2.17"], "next_state_found": {"method": "HSE06", "higher_by_eV": {"HSE06": 0.03}, "net_spin_μB": 0, "structure": "One N lies between the sites, with 1 N at 1.44 Å, 1 B at 1.45 Å and 1 Si at 1.83 Å. One O lies 0.84 Å from a 3-fold site of N, with 2 Si at 1.60 to 1.71 Å. One B lies 0.42 Å from a 4-fold site of Si, with 3 N at 1.45 to 1.51 Å."}}, {"method": "HSE06", "charge": -2, "stable_for_fermi_levels_eV": null, "net_spin_μB": 1, "structure": "One Si lies between the sites, with 1 O at 1.62 Å and 3 N at 1.73 to 1.76 Å. One O lies between the sites, with 2 Si at 1.62 to 1.81 Å. One B lies on a 4-fold site of Si, with 4 N at 1.56 to 1.64 Å. A 4-fold site of Si is empty, 1.21 Å from the Si, 2.83 Å from the O and 3.12 Å from the B. Its largest moments, in μB, are 0.78 on N.", "energy_eV": {"HSE06": -75.425}, "of_which_Kumagai_Oba_correction_eV": 0.896}, {"method": "HSE06", "charge": -3, "stable_for_fermi_levels_eV": [3.06, 5.78], "net_spin_μB": 0, "structure": "One Si lies between the sites, with 1 O at 1.65 Å and 3 N at 1.72 to 1.75 Å. One O lies between the sites, with 2 Si at 1.65 to 1.69 Å. One B lies on a 4-fold site of Si, with 4 N at 1.56 to 1.64 Å. A 4-fold site of Si is empty, 1.03 Å from the Si, 2.68 Å from the O and 3.10 Å from the B. Of the host's other atoms, these have drawn apart: Si–N from 1.73 to 2.53 Å.", "energy_eV": {"HSE06": -73.168}, "of_which_Kumagai_Oba_correction_eV": 1.811, "nearest_atoms": ["Si -0.03 -0.58 0.34", "O -1.51 0.16 0.38", "B 0.71 1.57 -1.10", "N 2.15 2.17 -1.11", "N 0.73 -0.03 -1.11", "N 0.03 2.08 0.28", "N -0.13 2.02 -2.43", "Si -1.67 1.84 0.35", "N -0.62 -2.22 0.37", "N 0.74 -0.12 1.84", "N 2.25 -2.22 0.38"], "next_state_found": {"method": "HSE06", "higher_by_eV": {"HSE06": 0.39}, "net_spin_μB": 0, "structure": "One Si lies between the sites, with 1 O at 1.64 Å and 3 N at 1.72 to 1.74 Å. One O lies between the sites, with 1 B at 1.47 Å and 1 Si at 1.64 Å. One B lies between the sites, with 1 O at 1.47 Å and 3 N at 1.57 to 1.64 Å. A 4-fold site of Si is empty, 3.73 Å from the Si, 2.58 Å from the O and 1.11 Å from the B. A 4-fold site of Si is empty, 1.04 Å from the Si, 2.68 Å from the O and 3.70 Å from the B. The two empty sites are 4.65 Å apart."}}, {"method": "HSE06", "charge": -4, "stable_for_fermi_levels_eV": null, "net_spin_μB": 1, "structure": "One Si lies between the sites, with 1 O at 1.63 Å and 3 N at 1.74 to 1.77 Å. One B lies on a 4-fold site of Si, with 4 N at 1.51 to 1.63 Å. One O lies between the sites, with 2 Si at 1.63 to 1.80 Å. A 4-fold site of Si is empty, 1.17 Å from the Si, 3.16 Å from the B and 2.79 Å from the O. Of the host's other atoms, these have drawn together: Si–Si from 3.05 to 2.53 Å. Its largest moments, in μB, are 0.25 on Si, 0.19 on Si and 0.12 on N.", "energy_eV": {"HSE06": -66.317}, "of_which_Kumagai_Oba_correction_eV": 3.213}, {"method": "HSE06", "charge": -5, "stable_for_fermi_levels_eV": null, "net_spin_μB": 0, "structure": "One Si lies between the sites, with 1 O at 1.63 Å and 3 N at 1.74 to 1.79 Å. One B lies on a 4-fold site of Si, with 4 N at 1.48 to 1.63 Å. One O lies between the sites, with 2 Si at 1.63 to 1.83 Å. A 4-fold site of Si is empty, 1.22 Å from the Si, 3.16 Å from the B and 2.83 Å from the O. Of the host's other atoms, these have drawn together: Si–Si from 3.05 to 2.39 Å and Si–Si from 3.05 to 2.52 Å.", "energy_eV": {"HSE06": -60.299}, "of_which_Kumagai_Oba_correction_eV": 4.91}], "search": {"charges_tried": [-5, -4, -3, -2, -1, 0, 1, 2, 3], "r2SCAN_relaxations_in_the_small_cell": 592, "r2SCAN_relaxations_in_the_main_cell": 65, "HSE06_relaxations": 37}, "host_crystal": {"lattice": "relaxed in r²SCAN", "primitive_cell_Å": ["0.0000 0.0000 -2.9056", "3.8027 -6.5865 0.0000", "-7.6055 0.0000 0.0000"], "atoms_Å": ["Si -4.0126 -3.9121 -2.1792", "Si 0.2099 -2.6744 -0.7264", "Si 1.3817 -5.4311 -0.7264", "Si -5.1844 -1.1554 -2.1792", "Si -2.2112 -1.5190 -2.1792", "Si -1.5916 -5.0676 -0.7264", "N -3.8027 -2.1955 -2.1792", "N 0.0000 -4.3910 -0.7264", "N -2.4278 -4.6168 -2.1792", "N -1.3750 -1.9697 -0.7264", "N -4.8211 -4.4109 -0.7264", "N 1.0184 -2.1756 -2.1792", "N 1.4094 -6.3806 -2.1792", "N -5.2121 -0.2059 -0.7264"], "static_permittivity_in_r2SCAN_xx_yy_zz": [7.7, 7.7, 7.7], "supercells": {"small": {"atoms": 84, "nearest_image_Å": 9.6}, "main": {"atoms": 168, "nearest_image_Å": 13.2, "matrix": [[0, 2, 1], [0, 1, -1], [-4, -1, 0]], "k_point": [0.105, -0.188, -0.292]}, "large": {"atoms": 336, "nearest_image_Å": 16.3}}}, "notes_on_the_results": {"notes_with_values_in_HSE06_unless_they_name_another_method": ["B_Si–O_i(+1) is metastable: in r²SCAN the same atoms are 1.43 eV lower as another defect, which isn't counted and wasn't itself searched. There: One O lies 0.31 Å from a 3-fold site of N, with 2 Si at 1.64 Å. One B lies 0.54 Å from a 4-fold site of Si, with 3 N at 1.44 to 1.45 Å. One N lies 0.86 Å from a 3-fold site of N, with 1 N at 1.25 Å and 1 B at 1.44 Å. Its largest moments, in μB, are 1.06 on N and 0.46 on N.", "B_Si–O_i(0) is metastable: in r²SCAN the same atoms are 0.62 eV lower as another defect, which isn't counted and wasn't itself searched. There: One N lies 0.99 Å from a 4-fold site of Si, with 1 N at 1.38 Å and 1 B at 1.45 Å. One O lies 0.46 Å from a 3-fold site of N, with 2 Si at 1.61 to 1.64 Å. One B lies 0.54 Å from a 4-fold site of Si, with 3 N at 1.44 to 1.47 Å. Its largest moments, in μB, are 0.70 on N.", "B_Si–O_i(-3) has more of the host's atoms off their sites than at -1, so its further carriers may be held by the rearranged host as much as by the defect.", "In r²SCAN, at some Fermi levels, the atoms of B_Si–O_i are lower as another defect of charge +1, which isn't counted. There: One O lies 0.31 Å from a 3-fold site of N, with 2 Si at 1.64 Å. One B lies 0.54 Å from a 4-fold site of Si, with 3 N at 1.44 to 1.45 Å. One N lies 0.86 Å from a 3-fold site of N, with 1 N at 1.25 Å and 1 B at 1.44 Å. Its largest moments, in μB, are 1.06 on N and 0.46 on N.", "B_Si–O_i(+2) has a state in which atoms of the host have joined or left their sites to take the further holes, which isn't counted. It would lie under the less positive charges for a Fermi level below 0.33 eV.", "O_i(-2) has more of the host's atoms off their sites than at 0, so its further carriers may be held by the rearranged host as much as by the defect."]}, "run_times": ["search of many r²SCAN relaxations, four at a time, in the small cell, 14 runs (84 to 85 atoms): 619 to 1,557 s each on 16 vCPUs (AMD EPYC).", "r²SCAN relaxation, in the main cell, 66 runs: 42 to 302 s each on 8 vCPUs (AMD EPYC, Intel Xeon).", "HSE06 band edges, in the primitive cell (14 atoms): 13 s on 32 vCPUs (AMD EPYC).", "r²SCAN band edges, in the primitive cell, 2 runs (14 atoms): 4 to 16 s each on 32 vCPUs (AMD EPYC).", "HSE06 relaxation, in the main cell, 38 runs: 5 to 17 s each on one H100.", "r²SCAN relaxation, in the large cell: 35 s on 32 vCPUs (AMD EPYC).", "r²SCAN relaxation, in the large cell, 4 runs: 5 to 8 s each on one H100.", "PBE0 relaxation, in the main cell, 5 runs: 5 to 7 s each on one H100.", "PBE0 band edges, in the primitive cell (14 atoms): 11 s on 32 vCPUs (AMD EPYC)."]}